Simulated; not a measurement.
{"formula": "Cs2Hg2NiBr8", "space_group": "C2/m", "property": "altermagnetism and spin splitting", "method": {"name": "r²SCAN+U+rVV10 (U = 2.4 eV on Ni)", "program": "dft", "known_error": "Its classing of a given order agreed with a second analysis for all 137 antiferromagnets in our tests, so it is as sure as the calculated order and structure."}, "notes": ["In the calculated order, spins are opposed in half of the Ni–Ni pairs at 7.22 Å and in all at 7.45 Å. The real crystal's pattern can be another.", "The values leave out spin–orbit coupling.", "The remaining notes are on the crystal's structure and ground state.", "In our tests on five chlorides and bromides, the gap in r²SCAN with a U was up to 1.5 eV too narrow.", "r²SCAN+U+rVV10 can choose the wrong magnetic order, or give one to a crystal that really has none."], "values": {"is_altermagnet": false, "largest_spin_moment_within_a_sphere_μB": 1.66}, "structure": {"cell": {"a": 12.358, "b": 7.45, "c": 9.814, "beta": 107.48}, "sites": [["Cs", "4i", 0.4063, 0, 0.185], ["Hg", "4i", 0.135, 0, 0.3741], ["Ni", "2a", 0, 0, 0], ["Br", "4i", 0.0764, 0, 0.7249], ["Br", "4i", 0.3367, 0, 0.5181], ["Br", "8j", 0.1381, 0.2344, 0.1266]], "relaxed_in": "r²SCAN+U+rVV10 (U = 2.4 eV on Ni)", "starting_structure": "a calculated one, made by putting other elements into a structure from the Materials Project or the Crystallography Open Database and relaxing it with the learned potential PET-OMat"}, "ground_state": {"method": "r²SCAN+U+rVV10", "program": "dft", "energy_above_hull_meV_per_atom": 49, "magnetic_order": "antiferromagnetic"}, "notes_on_the_results": {"notes": ["It isn't an altermagnet, since a translation takes one spin's atoms to the other's, which makes the two spins' bands the same at every k-point. None of the orders that were searched is one."]}}